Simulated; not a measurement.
{"series": "Scattering at NiSi2(111), ending in Si that lies 0.78 Å above the next layer, of Ni, with roughness on the atoms' scale", "what_changes": "the roughness", "about": "These values are gathered from the members' own records, and the series may have further members that aren't given here. A pair of members is compared in the methods that have both. The methods disagree on it if two put it in opposite orders, each by more than any stated margin, and it's otherwise too close to tell if one is within that margin. Signs are counted likewise. A percentage is null where the mean size is within the margin. Agreement between methods doesn't show that they're right.", "quantities": [{"quantity": "drift_lost", "methods_and_checks": ["Plane-wave PAW DFT in the DFT code gave the probabilities with which the face reflects each Bloch state at the Fermi level of a half-infinite crystal into each other one. Boltzmann's equation then gave what that costs a current along the face, with the crystal's own band velocities and one mean free path for all states. Nothing is fitted. Structures were relaxed in r²SCAN (with rVV10 under a sheet), in cells about 1 nm wide, but for steps and ordered layers. A learned potential first relaxed any defects and roughness, and annealed or melted any cover that was laid at random, which may have ordered. All methods share those structures. Faces and their endings were chosen by their geometry, and not by their energies. drift_lost is 0 for a face that keeps every electron's velocity along it, and 1 for a diffuse one, and it passes 1 where electrons are turned back. One minus it is the specularity that gives a thick film the same resistivity under Fuchs' boundary condition on this crystal's own Fermi surface. That isn't the one that the free-electron formula would fit, nor the share that keeps its wavevector. The added resistivity times the thickness is for one such face on a film that is much thicker than the mean free path, and doesn't depend on that path. Both are means over the current's directions in the face, unless one is named. A point defect's cross-section is the rise in drift_lost over the flat bare face's, times the area for each defect. The atoms are frozen. Left out are roughness on scales beyond the cell, any conduction by surface states or by a covering layer itself, collisions while an electron lingers at the face, and a thin film's own quantised bands. This method missed its lab check. The main method differed from 14 measured rises in resistivity of thin single-crystal films, of 6 elemental metals, by a factor of 1.8 on average (all too low), with a guessed roughness or cover and the other face diffuse. In the one magnet it was over fourfold too low. It differed from 12 measured effects of covering or roughening a face by a factor of 2.0 on average, and on differences between one metal's covers did hardly better than predicting none. Nearly all of those measurements are from one laboratory. No compound has a firm check. Earlier calculations of scattering at faces missed too. For adsorbates in eight small cells, a cutoff of 570 eV, a thicker slab and a denser self-consistent mesh each moved drift_lost by at most 1.5%, four times the summed k-points by at most 3% (but one bare face's by 7%), and a deeper and finer relaxation by at most 6%. Cells 1.5 times as wide moved it by at most 3% for four rough faces and by +13% for an oxidised one, and raised four lone adsorbates' cross-sections by 0 to 23%. A smearing of 0.2 eV can itself change a face's reflections. Quantum wave packets, in tight-binding models fitted to DFT, were run on wide unrelaxed films 4 to 10 nm thick, with a lifetime of 15 fs. Their rise over the bulk's resistivity was the following multiple of this model's for the same finite film: 1.07 to 1.4 for rough Cu(111) and Cu(100), 1.4 to 1.6 for rough Rh(111), 1.6 to 2.4 for rough Mo(100), 0.8 to 0.9 for flat Cu(111), 1.2 to 1.3 for flat Rh(111), and 1.6 to 1.9 for flat Mo(100). On flat Cu(100) they gave a rise of 2 to 4%, where this model gives under 0.5%."], "members": [{"member": "flat and bare", "r²SCAN": 0.495, "PBEsol": 0.498, "LAK": 0.51}, {"member": "a quarter of a further layer, on random sites", "note": "A whole layer of the conductor is 3.11 Å thick. Its two samples' drift_lost differs by 0.07.", "r²SCAN": 0.692, "PBEsol": 0.701, "LAK": 0.701}, {"member": "half of a further layer, on random sites", "note": "A whole layer of the conductor is 3.11 Å thick.", "r²SCAN": 0.712, "PBEsol": 0.72, "LAK": 0.731}, {"member": "three quarters of a further layer, on random sites", "note": "A whole layer of the conductor is 3.11 Å thick.", "r²SCAN": 0.726, "PBEsol": 0.725, "LAK": 0.74}, {"member": "about half of a further layer, on the sites nearest to one point", "note": "It has one in each 151 Å². A whole layer of the conductor is 3.11 Å thick.", "r²SCAN": 0.71, "PBEsol": 0.716, "LAK": 0.729}, {"member": "half of a further layer, as a strip between two straight steps", "note": "A whole layer of the conductor is 3.11 Å thick. Its steps are about 13.2 Å apart.", "r²SCAN": 0.559, "PBEsol": 0.558, "LAK": 0.56}], "agreement": {"margin": 0.02, "all methods": {"on_each_member's_sign": {"agree": 6, "disagree": 0}, "on_each_pair's_order": {"agree": 10, "disagree": 0, "too_close_to_tell": 5}}, "PBEsol against r²SCAN": {"on_each_member's_sign": {"agree": 6, "disagree": 0}, "on_each_pair's_order": {"agree": 10, "disagree": 0, "too_close_to_tell": 5}, "mean_difference": 0.004, "mean_absolute_difference_as_percent_of_the_mean_size": 0.7, "mean_absolute_difference_in_changes_between_members_as_percent_of_their_mean_size": 4.9}, "LAK against r²SCAN": {"on_each_member's_sign": {"agree": 6, "disagree": 0}, "on_each_pair's_order": {"agree": 10, "disagree": 0, "too_close_to_tell": 5}, "mean_difference": 0.0128, "mean_absolute_difference_as_percent_of_the_mean_size": 2.0, "mean_absolute_difference_in_changes_between_members_as_percent_of_their_mean_size": 7.4}}}]}